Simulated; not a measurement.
{"formula": "ThSiS", "space_group": "I4/mmm", "property": "Bader charges", "method": {"name": "r²SCAN, with Bader's analysis of the density", "program": "our DFT code", "known_error": "In our tests on over 100 crystals, our DFT code's and VASP's mean charges of an element differed by 0.01 e in the median, and by about 0.3 e at most, in perchlorates, where our DFT code's match a calculation with all the electrons."}, "notes": ["A Bader charge is not an oxidation state: in a salt it's usually smaller, and in an alloy it also counts how the atoms share the space.", "Our own script averages the atoms' charges, and gives any maximum of the density on a bond between two like atoms of a non-metal or metalloid to those atoms.", "Electrons between the atoms, as in an electride, count as an atom's unless the density has a maximum there.", "The values leave out spin–orbit coupling.", "The remaining notes are on the crystal's structure and ground state.", "A real form can lie above another if it is made at high pressure or temperature. DFT can also misrank two forms, as r²SCAN puts rutile above anatase, and hcp Co above bcc."], "caution": "The crystal's structure or ground state is in some doubt; see the notes after the results.", "structure": {"cell": {"a": 3.91, "c": 17.223}, "sites": [["Th", "4e", 0, 0, 0.137], ["Si", "4c", 0, 0.5, 0], ["S", "4e", 0, 0, 0.3117]], "relaxed_in": "r²SCAN", "starting_structure": "a calculated one from the Materials Project"}, "values": {"mean_charges_e": {"Th": 2.0, "Si": -0.72, "S": -1.28}, "mean_basin_volumes_Å3": {"Th": 20.7, "Si": 21.5, "S": 23.7}}, "ground_state": {"method": "r²SCAN", "program": "our DFT code", "energy_above_hull_meV_per_atom": 8, "magnetic_order": "none"}, "notes_on_the_results": {"notes": ["The remaining notes are on the crystal's structure and ground state.", "The crystal lies 8 meV per atom above another structure of this formula, one from our own calculations in space group Imm2."]}, "run_times": {"this_property": ["Our DFT code, r²SCAN single point with Bader charges (6 atoms, 675 k-points): 9 s on 4 vCPUs (AMD EPYC)."]}}